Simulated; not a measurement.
{"formula": "Mg(OH)2", "space_group": "P-3m1", "property": "relaxed structure and ground state", "method": {"name": "r²SCAN0", "program": "dft", "in_general": "The crystal is relaxed with density functional theory in a plane-wave PAW code, using r²SCAN0, a hybrid of r²SCAN with a quarter of exact exchange, with spin. DFT starts from a learned potential's guess (PET-MAD or PET-OMat) where that lies near the starting structure, and from the starting structure too where the guess goes far. A few collinear magnetic orders are tried wherever a moment survives, and the relaxation keeps the starting symmetry unless such an order lowers it. All this is at 0 K, for perfectly ordered crystals, without zero-point energy, spin–orbit coupling, a Hubbard U or long-range dispersion forces. Here r²SCAN relaxes each crystal first and searches its magnetic orders. r²SCAN0 then relaxes it again on a coarser k-mesh, and its energy is corrected to the usual mesh by the change that r²SCAN shows between the two. In HSE06, where we tested it, that leaves an error of about 2 meV per atom in an insulator, and up to 20 in a metal. Where both functionals give a crystal no moments and a gap of over 0.15 eV, and r²SCAN shows that the coarser mesh displaces its structure, that is corrected in the same way."}, "structure": {"cell": {"a": 3.123, "c": 4.671}, "sites": [["Mg", "1a", 0, 0, 0], ["O", "2d", "1/3", "2/3", 0.2213], ["H", "2d", "1/3", "2/3", 0.4251]], "relaxed_in": "r²SCAN0", "starting_structure": "a measured one from the Crystallography Open Database", "before_relaxation": {"space_group": "P-3m1", "cell": {"a": 3.142, "c": 4.766}, "sites": [["Mg", "1a", 0, 0, 0], ["O", "2d", "1/3", "2/3", 0.2216], ["H", "2d", "1/3", "2/3", 0.4303]]}}, "values": {"volume_Å3_per_atom": 7.89, "density_g_per_cm3": 2.46, "formation_energy_eV_per_atom": -1.904, "band_gap_eV": 7.62, "least_direct_gap_eV": 7.62, "magnetic_order": "none"}, "measured": ["Measured at an unlisted temperature: a = 3.142 Å and c = 4.766 Å (Neues Jahrbuch für Mineralogie. Monatshefte, page 137, 1967; COD 1000054). The relaxed volume is 3.2% smaller. In the measured cell, the relaxed fractional coordinates put every atom within 0.03 Å of its measured place."], "notes_on_the_results": {"notes": ["Relaxed Mg(OH)₂: space group P-3m1, 5 atoms in the primitive cell, 7.89 Å³ per atom, 2.46 g/cm³", "Neighbours: Mg has 6 O at 2.08 Å [MgO₆ octahedron, angles 83 to 97°]. O has 1 H at 0.95 Å and 3 Mg at 2.08 Å. H has 1 O at 0.95 Å, and faces 3 O at 2.44 Å (O–H···O 132°). The shortest Mg–Mg distance is 3.12 Å.", "The strongest bonds, judged by their lengths, form layers, and the shortest contact between those is H–H at 1.93 Å. Between atoms other than H it is O–O at 3.17 Å.", "Formation energy: −1.904 eV per atom, from hcp Mg (space group P6_3/mmc), O₂ molecules and H₂ molecules.", "Magnetism: no moments.", "r²SCAN had relaxed the crystal to 8.01 Å³ per atom.", "Band gap (r²SCAN0): 7.62 eV, direct, at Γ. On this structure r²SCAN's gap is 5.29 eV, and direct."]}, "run_times": {"this_calculation": ["r²SCAN single point, 3 runs (5 atoms): from 2 s (100 k-points) to 5 s (1,176 k-points) on 4 vCPUs (Intel Xeon), summing to 11 s.", "r²SCAN relaxation, 2 runs (5 atoms): 3 s (1,176 k-points, 2 steps) and 18 s (245 k-points, 10 steps) on 4 vCPUs (Intel Xeon).", "r²SCAN0 relaxation (5 atoms, 100 k-points, 7 steps): 13 s on 16 vCPUs (Intel Xeon).", "r²SCAN single point with band energies, 2 runs (5 atoms, 288 k-points): 3 s (bands at 192 k-points) and 3 s (bands at 4 k-points) on 4 vCPUs (Intel Xeon).", "r²SCAN0 single point (5 atoms, 144 k-points): 28 s on 16 vCPUs (Intel Xeon).", "Together these used 13 vCPU-minutes."]}}